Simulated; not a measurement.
{"formula": "RhTeI", "space_group": "C2/m", "property": "effective masses", "method": {"name": "r²SCAN+rVV10 without spin–orbit coupling or phonons, as the bare bands' conductivity masses, averaged over each edge's carriers at 300 K", "program": "The DFT code and BoltzTraP2 26.3.1", "known_error": "We have no test on the edges of a gap that may lie between d levels, whose masses depend strongly on the functional."}, "notes": ["The layers lie in the bc plane.", "A carrier's mass is the harmonic mean over directions.", "The distance to the next band is the least at one k-point, among the states within 0.1 eV of the edge.", "Spin–orbit coupling on its heavy atoms can change the masses markedly.", "Coordinates of k are in the reciprocal axes of the conventional cell.", "The remaining notes are on the crystal's structure and ground state.", "With spin–orbit coupling a gap in r²SCAN+rVV10 is usually too narrow, so it needn't be nearer the real one than the gap without."], "caution": "Some of these results are doubtful; see the notes after them.", "values": {"electron_mass_mₑ": 0.39, "electron_masses_by_direction_mₑ": {"along b": 0.32, "at 5° from the normal to the ab plane": 0.34, "at 5° from a": 0.62}, "electron_mass_within_layers_mₑ": 0.35, "electron_density_of_states_mass_mₑ": 1.1, "effective_density_of_conduction_states_at_300_K_per_cm3": 2.8e+19, "conduction_bottom_at": "near k = (0.45, 0.26, 0.28)", "distance_to_the_next_conduction_band_eV": 0.26, "hole_mass_mₑ": 1.3, "hole_masses_by_direction_mₑ": {"along b": 1.1, "at 10° from the normal to the ab plane": 1.2, "at 10° from a": 1.7}, "hole_mass_within_layers_mₑ": 1.2, "hole_density_of_states_mass_mₑ": 3.3, "effective_density_of_valence_states_at_300_K_per_cm3": 1.5e+20, "valence_top_at": "near k = (0.75, 0.01, −0.29)", "distance_to_the_next_valence_band_eV": 0.08}, "structure": {"cell": {"a": 14.198, "b": 3.867, "c": 6.964, "beta": 118.83}, "sites": [["Rh", "4i", 0.2505, 0, 0.2439], ["Te", "4i", 0.3549, 0, 0.0244], ["I", "4i", 0.1252, 0, 0.4522]], "relaxed_in": "r²SCAN+rVV10", "starting_structure": "a calculated one, made by putting other elements into a structure from the Materials Project or the Crystallography Open Database and relaxing it with the learned potential PET-OMat"}, "ground_state": {"method": "r²SCAN+rVV10", "program": "dft", "energy_above_hull_meV_per_atom": 8, "magnetic_order": "none"}, "notes_on_the_results": {"notes": ["HSE06 puts the valence top at Γ, so the holes' masses may differ from these.", "With spin–orbit coupling the valence top is at Γ, so the holes' masses may differ from these.", "The remaining notes are on the crystal's structure and ground state.", "The crystal lies 8 meV per atom above another structure of this formula, one from our own calculations in space group F-43m.", "In our tests on compounds of Rh, Ir, Pd, Pt or Au with oxygen or a halogen, so narrow a gap in r²SCAN+rVV10 was typically 45 to 65% narrower than HSE06's, which may itself be too wide."]}, "run_times": {"this_property": ["r²SCAN+rVV10 single point with band energies, 2 runs (6 atoms, 135 k-points): 6 s (bands at 2 k-points) and 13 s (bands at 95 k-points) on 4 vCPUs (AMD EPYC).", "r²SCAN+rVV10 single point with band energies, 4 runs (6 atoms, 135 k-points): from 8 s (bands at 250 k-points) to 10 s (bands at 320 k-points) on 16 vCPUs (AMD EPYC), summing to 37 s.", "BoltzTraP2, band interpolation and Boltzmann transport (6 atoms, 5 bands, 582 irreducible k-points): 10 s on 4 vCPUs (Intel Xeon).", "Together these used 12 vCPU-minutes."]}}